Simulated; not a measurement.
{"formula": "Cs4ErY3Se8", "space_group": "R-3m", "property": "effective masses", "method": {"name": "r²SCAN+rVV10 without spin–orbit coupling or phonons, as the bare bands' conductivity masses, averaged over each edge's carriers at 300 K", "program": "Our DFT code and BoltzTraP2 26.3.1", "known_error": "We have no test with 4f electrons in the core, and in our tests against HSE06 with spin–orbit coupling, r²SCAN's mean masses were 8% off for the electrons of 12 semiconductors and 13% off for the holes of nine, which were mostly too light."}, "notes": ["A carrier's mass is the harmonic mean over directions.", "The distance to the next band is the least at one k-point, among the states within 0.1 eV of the edge.", "Real 4f levels, which are left out, can lie within the gap, and then take the place of a band edge.", "Spin–orbit coupling splits a degenerate valence top, and can make the holes' density-of-states mass lighter.", "The calculated cell is nearly 4 copies of a smaller one. That folds the bands, so the next band can be the same one, brought from another wavevector.", "The remaining notes are on the crystal's structure and ground state.", "Er is calculated as trivalent, with its 4f electrons held in the core, so their moment and levels are left out. Its PAW file is pslibrary's, regenerated with an added f projector that was set by agreement with VASP.", "The gap in r²SCAN+rVV10 is usually too narrow, but the 4f levels that are left out, above all Pr's and Tb's, can really lie inside a wide gap, and make the real one narrower still."], "structure": {"cell": {"a": 8.405, "c": 24.932}, "sites": [["Cs", "3a", 0, 0, 0], ["Cs", "9e", 0.5, 0, 0], ["Er", "3b", 0, 0, 0.5], ["Y", "9d", 0.5, 0, 0.5], ["Se", "6c", 0, 0, 0.2291], ["Se", "18h", 0.1653, 0.8347, 0.5621]], "relaxed_in": "r²SCAN+rVV10", "starting_structure": "a calculated one from the Alexandria database"}, "values": {"electron_mass_mₑ": 0.48, "electron_masses_by_direction_mₑ": {"in the ab plane": 0.45, "along c": 0.57}, "electron_density_of_states_mass_mₑ": 1.1, "effective_density_of_conduction_states_at_300_K_per_cm3": 2.9e+19, "distance_to_the_next_conduction_band_eV": 0.0, "hole_mass_mₑ": 0.75, "hole_masses_by_direction_mₑ": {"in the ab plane": 0.53, "along c": 3.9}, "hole_density_of_states_mass_mₑ": 1.5, "effective_density_of_valence_states_at_300_K_per_cm3": 4.8e+19, "distance_to_the_next_valence_band_eV": 0.0}, "ground_state": {"method": "r²SCAN+rVV10", "program": "our DFT code", "energy_above_hull_meV_per_atom": 0, "magnetic_order_without_4f_moments": "none"}, "notes_on_the_results": {"notes": ["Three bands meet at the conduction bottom, to within 5 meV.", "Two bands meet at the valence top, to within 5 meV."]}, "run_times": {"this_property": ["Our DFT code, r²SCAN+rVV10 single point with band energies, 6 runs (16 atoms, 25 k-points): from 11 s (bands at 17 k-points) to 64 s (bands at 320 k-points) on 16 vCPUs (Intel Xeon), summing to 3.8 min.", "BoltzTraP2, band interpolation and Boltzmann transport (16 atoms, 6 bands, 573 irreducible k-points): 7 s on 4 vCPUs (Intel Xeon).", "Together these used 61 vCPU-minutes."]}}